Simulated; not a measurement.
{"series": "Core levels after adsorption of the compounds MH3 on bare Ge(100), with buckled dimers (p(2×2))", "what_changes": "the central atom M", "about": "These values are gathered from the members' own records, and the series may have further members that aren't given here. A pair of members is compared in the methods that have both. The methods disagree on it if two put it in opposite orders, each by more than any stated margin, and it's otherwise too close to tell if one is within that margin. Signs are counted likewise. A percentage is null where the mean size is within the margin. Agreement between methods doesn't show that they're right.", "quantities": [{"quantity": "shift of the named atom's line from the free molecule's, in eV", "methods_and_checks": ["Plane-wave PAW DFT in VASP 6.6.1, as the difference of total energies with and without a core hole, corrected on a surface for the hole's periodic images. Each functional takes the same structure, which r²SCAN+rVV10 in our DFT code relaxed, mostly from a learned potential's proposal. Each element's binding energies are tied to one measured line, so the functionals' agreement on their size shows little, and it's their changes between members that test them. The runs have a frozen core, and on our test molecules r²SCAN's 2p shifts of Al, Si, P and S were on average 6 to 7% larger than all-electron PySCF's, by up to 0.6 eV, and some metals' were off by as large a share or more. A small shift whose initial- and final-state parts nearly cancel can be off by a larger one. A member with unlike atoms of an element gives the sort that its note names. Unless the quantity names an element, that atom can be of another element from one member to the next, as the one that binds comes first. Outside metals each face has its own zero, its vacuum level, so a change of binding energy between faces includes that of their potentials, and spectra wouldn't show it as it stands. Members can differ in their site and coverage, and their own records have the known errors."], "members": [{"member": "PH3", "note": "2p3/2 of P in PH3, bonded to 3 H, and to Ge of the surface; counted from free PH3's P bonded to 3 H; its sort is unchecked against measurements", "r²SCAN": -0.5, "HSE06": -0.48, "PBEsol": -0.72}, {"member": "AsH3", "note": "3d5/2 of As in AsH3, bonded to 3 H, and to Ge of the surface; counted from free AsH3's As bonded to 3 H; its sort is unchecked against measurements", "r²SCAN": -0.69, "HSE06": -0.67, "PBEsol": -0.86}], "agreement": {"margin": 0.1, "all methods": {"on_each_member's_sign": {"agree": 2, "disagree": 0}, "on_each_pair's_order": {"agree": 1, "disagree": 0}}, "HSE06 against r²SCAN": {"on_each_member's_sign": {"agree": 2, "disagree": 0}, "on_each_pair's_order": {"agree": 1, "disagree": 0}, "mean_difference": 0.02, "mean_absolute_difference_as_percent_of_the_mean_size": 3.4, "mean_absolute_difference_in_changes_between_members_as_percent_of_their_mean_size": 0.0}, "PBEsol against r²SCAN": {"on_each_member's_sign": {"agree": 2, "disagree": 0}, "on_each_pair's_order": {"agree": 1, "disagree": 0}, "mean_difference": -0.195, "mean_absolute_difference_as_percent_of_the_mean_size": 32.8, "mean_absolute_difference_in_changes_between_members_as_percent_of_their_mean_size": 26.3}}}, {"quantity": "shift from the substrate's own line, of a surface atom that the species has changed, in eV", "methods_and_checks": ["Plane-wave PAW DFT in VASP 6.6.1, as the difference of total energies with and without a core hole, corrected on a surface for the hole's periodic images. Each functional takes the same structure, which r²SCAN+rVV10 in our DFT code relaxed, mostly from a learned potential's proposal. Each element's binding energies are tied to one measured line, so the functionals' agreement on their size shows little, and it's their changes between members that test them. The runs have a frozen core, and on our test molecules r²SCAN's 2p shifts of Al, Si, P and S were on average 6 to 7% larger than all-electron PySCF's, by up to 0.6 eV, and some metals' were off by as large a share or more. A small shift whose initial- and final-state parts nearly cancel can be off by a larger one. A member with unlike atoms of an element gives the sort that its note names. Unless the quantity names an element, that atom can be of another element from one member to the next, as the one that binds comes first. Outside metals each face has its own zero, its vacuum level, so a change of binding energy between faces includes that of their potentials, and spectra wouldn't show it as it stands. Members can differ in their site and coverage, and their own records have the known errors."], "members": [{"member": "PH3", "note": "3d5/2 of surface Ge bonded to 3 Ge, and to P of the species; its sort is unchecked against measurements", "r²SCAN": 0.32, "HSE06": 0.35, "PBEsol": 0.3}, {"member": "AsH3", "note": "3d5/2 of surface Ge bonded to 3 Ge, and to As of the species; its sort is unchecked against measurements", "r²SCAN": 0.35, "HSE06": 0.39, "PBEsol": 0.32}], "agreement": {"margin": 0.1, "all methods": {"on_each_member's_sign": {"agree": 2, "disagree": 0}, "on_each_pair's_order": {"agree": 0, "disagree": 0, "too_close_to_tell": 1}}, "HSE06 against r²SCAN": {"on_each_member's_sign": {"agree": 2, "disagree": 0}, "on_each_pair's_order": {"agree": 0, "disagree": 0, "too_close_to_tell": 1}, "mean_difference": 0.035, "mean_absolute_difference_as_percent_of_the_mean_size": 10.4, "mean_absolute_difference_in_changes_between_members_as_percent_of_their_mean_size": null}, "PBEsol against r²SCAN": {"on_each_member's_sign": {"agree": 2, "disagree": 0}, "on_each_pair's_order": {"agree": 0, "disagree": 0, "too_close_to_tell": 1}, "mean_difference": -0.025, "mean_absolute_difference_as_percent_of_the_mean_size": 7.5, "mean_absolute_difference_in_changes_between_members_as_percent_of_their_mean_size": null}}}]}